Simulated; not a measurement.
{"formula": "LaGaO3", "space_group": "Pnma", "property": "lattice thermal conductivity", "of": {"temperature_K": 600}, "method": {"name": "the phonons' Boltzmann equation with three-phonon, four-phonon and isotope scattering, and wave-like tunnelling between branches, on forces from r²SCAN", "program": "The DFT code, phono3py 4.13 and FourPhonon 1.3, with our own scripts for the force constants", "known_error": "In our test of r²SCAN near 300 K on 7 crystals with such strongly damped phonons, it was typically a factor of 1.4 from the measured value, and mostly too low."}, "notes": ["The conductivity is a mean over directions, for the perfect lattice as it is at 0 K, whether or not that survives to this temperature.", "The force constants were fitted to the forces in 70 randomly displaced supercells, with Born charges found by perturbation theory with r²SCAN.", "The strongest bonds set the cubic forces' share, which says little of a loosely held atom.", "The carriers' medians are weighted by the heat that each mode carries, and that of the free path needn't be the product of the other two. These medians follow whichever modes still carry the heat, so more scattering can raise them.", "Branches are counted from the lowest at each wavevector.", "The phonons' mesh has 405 wavevectors, and a listed mode's share of the heat is that of all its equivalent wavevectors together. The modes nearest Γ also stand for the longer waves that the mesh misses, so their shares, and those of the lowest frequencies, depend on the mesh.", "Tunnelling between branches is in the conductivity, and is left out of the shares of the heat and of the medians. Tunnelling isn't calculated again for any figure in grains, with one isotope or without four-phonon scattering.", "The grains' walls are taken to scatter every phonon.", "Wavevectors q are in the reciprocal axes of the conventional cell.", "The remaining notes are on the crystal's structure and ground state.", "The gap in r²SCAN is typically 20 to 30% too narrow, by our tests."], "caution": "Some of these results are doubtful; see the notes after them.", "structure": {"cell": {"a": 5.501, "b": 7.782, "c": 5.523}, "sites": [["La", "4c", 0.0203, 0.25, 0.4947], ["Ga", "4a", 0, 0, 0], ["O", "4c", -0.0086, 0.25, 0.9307], ["O", "8d", 0.2262, 0.5371, 0.7267]], "relaxed_in": "r²SCAN", "starting_structure": "a measured one from the Crystallography Open Database"}, "values": {"conductivity_W_per_m_K": 2.6, "conductivity_by_axis_W_per_m_K": {"a": 2.7, "b": 2.3, "c": 2.9}, "isotopically_pure_conductivity_W_per_m_K": 2.6, "conductivity_in_100_nm_grains_W_per_m_K": 2.3, "lattice_thermal_diffusivity_mm2_per_s": 0.8, "isochoric_heat_capacity_MJ_per_m3_K": 3.3, "heat_carriers": {"median_free_path_nm": 8.6, "median_speed_km_per_s": 2.9, "median_lifetime_ps": 2.9, "percent_of_heat_capacity_that_carries_half_the_heat": 0.78}, "frequency_below_which_heat_is_carried_cm-1": {"50%": 65, "90%": 401}, "percent_of_heat_by_frequency_cm-1": {"0 to 100": 64, "100 to 200": 11, "200 to 300": 10, "300 to 400": 5, "400 to 500": 5, "500 to 600": 4, "over 600": 1}, "percent_of_heat_by_branch": {"1": 19, "2": 28, "3": 12, "4": 3, "5": 2, "6": 2, "7 to 60": 34}, "modes_that_carry_the_most_heat": [{"branch": 3, "at": "q = (0, 0, 1/9)", "equivalent_wavevectors": 2, "frequency_cm-1": 45, "speed_km_per_s": 6.5, "lifetime_ps": 15, "percent_of_heat": 4.8}, {"branch": 2, "at": "q = (0, 0, 1/9)", "equivalent_wavevectors": 2, "frequency_cm-1": 25, "speed_km_per_s": 3.7, "lifetime_ps": 31, "percent_of_heat": 3.1}, {"branch": 2, "at": "q = (0, 1/5, 0)", "equivalent_wavevectors": 2, "frequency_cm-1": 32, "speed_km_per_s": 3.6, "lifetime_ps": 22, "percent_of_heat": 3.1}, {"branch": 2, "at": "q = (1/9, 0, 0)", "equivalent_wavevectors": 2, "frequency_cm-1": 25, "speed_km_per_s": 3.7, "lifetime_ps": 29, "percent_of_heat": 3.0}, {"branch": 2, "at": "q = (1/9, 0, 1/9)", "equivalent_wavevectors": 4, "frequency_cm-1": 35, "speed_km_per_s": 3.5, "lifetime_ps": 16, "percent_of_heat": 2.7}, {"branch": 2, "at": "q = (1/9, 1/5, 0)", "equivalent_wavevectors": 4, "frequency_cm-1": 38, "speed_km_per_s": 3.3, "lifetime_ps": 13, "percent_of_heat": 2.2}, {"branch": 1, "at": "q = (1/9, 0, 1/9)", "equivalent_wavevectors": 4, "frequency_cm-1": 34, "speed_km_per_s": 3.3, "lifetime_ps": 14, "percent_of_heat": 2.1}, {"branch": 3, "at": "q = (1/9, 0, 1/9)", "equivalent_wavevectors": 4, "frequency_cm-1": 58, "speed_km_per_s": 5.7, "lifetime_ps": 4.3, "percent_of_heat": 1.9}], "heat_capacity_weighted_anharmonic_linewidth_percent_of_frequency": 6.8, "cubic_forces_at_classical_thermal_displacements_percent_of_harmonic": 20, "four_phonon_percent_of_heat_carrying_phonons_scattering": 15, "tunnelling_percent_of_conductivity": 29}, "ground_state": {"method": "r²SCAN", "program": "dft", "energy_above_hull_meV_per_atom": 0, "magnetic_order": "none"}, "notes_on_the_results": {"notes": ["The conductivity would be 14% higher without four-phonon scattering, and unchanged in the relaxation-time approximation.", "Our own correction for the longest sound waves, which phono3py's mesh samples poorly, gives 10% of the conductivity.", "At 600 K its phonons are strongly damped. Heat then also shifts their frequencies, which is left out, and can change the value by a third or more.", "A separate calculation of its harmonic spectrum, by frozen waves, found no imaginary mode at its own wavevectors."]}, "run_times": {"this_property": ["Drawing of randomly displaced supercells: 2 s on 4 vCPUs (AMD EPYC).", "r²SCAN single point, 68 runs: from 7 s (80 atoms, 4 k-points) to 25 s (100 atoms, 2×2×2 k-mesh) on 16 vCPUs (AMD EPYC), summing to 15 min.", "r²SCAN single point, 6 runs (60 atoms, 6 k-points): 24 to 26 s each on 4 vCPUs (AMD EPYC), summing to 2.5 min.", "r²SCAN DFPT permittivity and Born charges with their ground state (20 atoms, 36 k-points, further k-points of its own for the field's response): 10 s on 16 vCPUs (AMD EPYC).", "phono3py and FourPhonon, phonon Boltzmann transport with three-phonon scattering and randomly sampled four-phonon processes, after a fit of force constants to given forces (20 atoms, 405 three-phonon q-points): 4.9 min on 16 vCPUs (AMD EPYC).", "Together these used 5.6 vCPU-hours."]}}